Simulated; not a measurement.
{"formula": "Cr5Se8", "space_group": "C2/m", "property": "magnetic moments under pressure", "method": {"name": "r²SCAN, from cells of slightly less and more volume with the shape and atoms relaxed, at 0 K", "program": "dft", "known_error": "In our tests of r²SCAN on three strongly magnetic metals, the net moment's fall with pressure was within 12% of the measured one in two of them, but three times too small in YFe₂, and in 29 crystals whose d ln m/d ln V was 1 or more, another meta-GGA found no magnetic order in half, and typically differed by a factor of two in the rest."}, "notes": ["r²SCAN can give V, Cr or Mn moments that are too large, or that the real metal lacks, and may then make it far too soft. In one test, on ten metals in which a third or more of the atoms were of those elements and had at least 1 μB, three bulk moduli were 24 to 43% below the measured ones, and the rest within 18%.", "The remaining notes are on the crystal's structure and ground state.", "Without a U, r²SCAN can turn an insulating sulfide or selenide with moments into a metal, as r²SCAN did GaV₄S₈ in our tests, though most such metals had no gap in HSE06 either.", "r²SCAN can give a metal moments that are too large, or that the real one lacks, and can choose the wrong order.", "r²SCAN's large moments on Cr made several metals' volumes over 5% too large in our tests."], "caution": "The crystal's structure or ground state is in some doubt; see the notes after the results.", "values": {"log_moment_slope_with_log_volume": 0.43, "hydrostatic_bulk_modulus_GPa": 40.3}, "structure": {"cell": {"a": 18.849, "b": 3.613, "c": 9.033, "beta": 104.08}, "sites": [["Cr", "2a", 0, 0, 0], ["Cr", "4i", 0.2956, 0, 0.6591], ["Cr", "4i", 0.3436, 0, 0.0245], ["Se", "4i", 0.0862, 0, 0.8221], ["Se", "4i", 0.1698, 0, 0.4964], ["Se", "4i", 0.2379, 0, 0.1569], ["Se", "4i", 0.4248, 0, 0.8437]], "relaxed_in": "r²SCAN", "starting_structure": "a calculated one from the Open Quantum Materials Database"}, "ground_state": {"method": "r²SCAN", "program": "dft", "energy_above_hull_meV_per_atom": 14, "magnetic_order": "ferromagnetic"}, "notes_on_the_results": {"notes": ["With 2% less and more volume (steps of 0.02 in ln V), and the shape and atoms relaxed, in the same magnetic order, the pressure changes by +0.85 and −0.76 GPa, which is a bulk modulus of 40.3 GPa. Each 1% of volume changes a by 0.31%, b by 0.19% and c by 0.53%, and the angles too.", "The integral of the spin density's size, which is 1.40 μB per atom, changes by −0.85% when squeezed and by +0.85% when stretched, so d ln m/d ln V is 0.43. The net moment doesn't change.", "The remaining notes are on the crystal's structure and ground state.", "Another structure of this formula, one from the Materials Project in space group C2/m too but with its atoms arranged differently, lies 9 meV per atom below the crystal."]}, "run_times": {"this_property": ["r²SCAN relaxation in a fixed cell, 7 runs (13 atoms, 360 k-points, spin-polarised): from 63 s (3 steps) to 95 s (4 steps) on 16 vCPUs (AMD EPYC), summing to 9.2 min."]}}